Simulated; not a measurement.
{"formula": "C17H18O4", "space_group": "Cc", "property": "electric field gradients and quadrupole couplings", "method": {"name": "r²SCAN+rVV10", "program": "dft", "known_error": "In our tests on 74 crystals, 83 quadrupole couplings of various elements lay typically 10% from the measured ones, and within 25% four times in five, though small ones can be far off."}, "notes": ["The gradients are for atoms at rest. Vzz is the tensor's principal value of largest size. A coupling is the size of eQVzz/h, for the isotope's tabulated quadrupole moment Q (Stone, IAEA, INDC(NDS)-0833, 2021). A site's number counts its element's sites in the structure's order.", "Our tests had no ²H. Where water or a CH₃, NH₃ or NH₄ group turns, a measured coupling is an average, and can be far smaller.", "The remaining notes are on the crystal's structure and ground state.", "In a crystal of molecules, the gap in r²SCAN+rVV10 was typically 35 to 45% narrower than by G₀W₀ in our tests."], "values": {"sites": {"C1": {"Vzz_1e21_V_per_m2": 2.41, "asymmetry": 0.52}, "C2": {"Vzz_1e21_V_per_m2": 1.81, "asymmetry": 0.39}, "C3": {"Vzz_1e21_V_per_m2": 2.04, "asymmetry": 0.28}, "C4": {"Vzz_1e21_V_per_m2": 2.59, "asymmetry": 0.5}, "C5": {"Vzz_1e21_V_per_m2": 2.3, "asymmetry": 0.3}, "C6": {"Vzz_1e21_V_per_m2": 2.41, "asymmetry": 0.21}, "C7": {"Vzz_1e21_V_per_m2": 2.3, "asymmetry": 0.28}, "C8": {"Vzz_1e21_V_per_m2": 2.45, "asymmetry": 0.09}, "C9": {"Vzz_1e21_V_per_m2": 1.98, "asymmetry": 0.21}, "C10": {"Vzz_1e21_V_per_m2": 1.97, "asymmetry": 0.33}, "C11": {"Vzz_1e21_V_per_m2": -3.02, "asymmetry": 0.55}, "C12": {"Vzz_1e21_V_per_m2": -3.02, "asymmetry": 0.62}, "C13": {"Vzz_1e21_V_per_m2": 4.44, "asymmetry": 0.1}, "C14": {"Vzz_1e21_V_per_m2": 4.53, "asymmetry": 0.09}, "C15": {"Vzz_1e21_V_per_m2": 4.57, "asymmetry": 0.07}, "C16": {"Vzz_1e21_V_per_m2": -3.0, "asymmetry": 0.45}, "C17": {"Vzz_1e21_V_per_m2": -2.96, "asymmetry": 0.66}, "H1": {"Vzz_1e21_V_per_m2": 2.92, "asymmetry": 0.09, "isotope": "2H", "quadrupole_coupling_size_MHz": 0.201, "highest_NQR_line_MHz": 0.156}, "H2": {"Vzz_1e21_V_per_m2": 2.79, "asymmetry": 0.09, "isotope": "2H", "quadrupole_coupling_size_MHz": 0.193, "highest_NQR_line_MHz": 0.149}, "H3": {"Vzz_1e21_V_per_m2": 2.83, "asymmetry": 0.07, "isotope": "2H", "quadrupole_coupling_size_MHz": 0.196, "highest_NQR_line_MHz": 0.15}, "H4": {"Vzz_1e21_V_per_m2": 2.93, "asymmetry": 0.08, "isotope": "2H", "quadrupole_coupling_size_MHz": 0.203, "highest_NQR_line_MHz": 0.156}, "H5": {"Vzz_1e21_V_per_m2": 2.91, "asymmetry": 0.07, "isotope": "2H", "quadrupole_coupling_size_MHz": 0.201, "highest_NQR_line_MHz": 0.154}, "H6": {"Vzz_1e21_V_per_m2": 2.85, "asymmetry": 0.1, "isotope": "2H", "quadrupole_coupling_size_MHz": 0.197, "highest_NQR_line_MHz": 0.153}, "H7": {"Vzz_1e21_V_per_m2": 2.91, "asymmetry": 0.08, "isotope": "2H", "quadrupole_coupling_size_MHz": 0.201, "highest_NQR_line_MHz": 0.155}, "H8": {"Vzz_1e21_V_per_m2": 2.66, "asymmetry": 0.08, "isotope": "2H", "quadrupole_coupling_size_MHz": 0.184, "highest_NQR_line_MHz": 0.141}, "H9": {"Vzz_1e21_V_per_m2": 2.65, "asymmetry": 0.08, "isotope": "2H", "quadrupole_coupling_size_MHz": 0.183, "highest_NQR_line_MHz": 0.141}, "H10": {"Vzz_1e21_V_per_m2": 2.75, "asymmetry": 0.08, "isotope": "2H", "quadrupole_coupling_size_MHz": 0.19, "highest_NQR_line_MHz": 0.147}, "H11": {"Vzz_1e21_V_per_m2": 2.69, "asymmetry": 0.09, "isotope": "2H", "quadrupole_coupling_size_MHz": 0.186, "highest_NQR_line_MHz": 0.143}, "H12": {"Vzz_1e21_V_per_m2": 2.67, "asymmetry": 0.08, "isotope": "2H", "quadrupole_coupling_size_MHz": 0.184, "highest_NQR_line_MHz": 0.142}, "H13": {"Vzz_1e21_V_per_m2": 2.79, "asymmetry": 0.1, "isotope": "2H", "quadrupole_coupling_size_MHz": 0.193, "highest_NQR_line_MHz": 0.15}, "H14": {"Vzz_1e21_V_per_m2": 2.82, "asymmetry": 0.09, "isotope": "2H", "quadrupole_coupling_size_MHz": 0.195, "highest_NQR_line_MHz": 0.15}, "H15": {"Vzz_1e21_V_per_m2": 3.71, "asymmetry": 0.12, "isotope": "2H", "quadrupole_coupling_size_MHz": 0.256, "highest_NQR_line_MHz": 0.2}, "H16": {"Vzz_1e21_V_per_m2": 2.66, "asymmetry": 0.08, "isotope": "2H", "quadrupole_coupling_size_MHz": 0.184, "highest_NQR_line_MHz": 0.141}, "H17": {"Vzz_1e21_V_per_m2": 2.67, "asymmetry": 0.08, "isotope": "2H", "quadrupole_coupling_size_MHz": 0.185, "highest_NQR_line_MHz": 0.142}, "H18": {"Vzz_1e21_V_per_m2": 2.83, "asymmetry": 0.08, "isotope": "2H", "quadrupole_coupling_size_MHz": 0.196, "highest_NQR_line_MHz": 0.151}, "O1": {"Vzz_1e21_V_per_m2": 17.6, "asymmetry": 0.71, "Vzz_axis": "at 32° to its shortest bond (to C)", "isotope": "17O", "quadrupole_coupling_size_MHz": 10.9, "highest_NQR_line_MHz": 3.01}, "O2": {"Vzz_1e21_V_per_m2": 17.5, "asymmetry": 0.75, "Vzz_axis": "at 31° to its shortest bond (to C)", "isotope": "17O", "quadrupole_coupling_size_MHz": 10.9, "highest_NQR_line_MHz": 2.99}, "O3": {"Vzz_1e21_V_per_m2": 15.0, "asymmetry": 0.71, "Vzz_axis": "at 43° to the line to its nearest atom, an H", "isotope": "17O", "quadrupole_coupling_size_MHz": 9.29, "highest_NQR_line_MHz": 2.58}, "O4": {"Vzz_1e21_V_per_m2": 17.5, "asymmetry": 0.74, "Vzz_axis": "at 32° to its shortest bond (to C)", "isotope": "17O", "quadrupole_coupling_size_MHz": 10.8, "highest_NQR_line_MHz": 2.99}}}, "structure": {"cell": {"a": 21.327, "b": 7.609, "c": 8.882, "beta": 97.8}, "sites": [["C", "4a", 0, 0.0194, 0], ["C", "4a", 0.0077, 0.1519, 0.5742], ["C", "4a", 0.0142, 0.4999, 0.6848], ["C", "4a", 0.0436, 0.1447, 0.9881], ["C", "4a", 0.0641, 0.2495, 0.5839], ["C", "4a", 0.0674, 0.4193, 0.6393], ["C", "4a", 0.1086, 0.158, 0.0652], ["C", "4a", 0.1261, 0.1127, 0.217], ["C", "4a", 0.1546, 0.2301, -0.0159], ["C", "4a", 0.1881, 0.1368, 0.2866], ["C", "4a", 0.2166, 0.2503, 0.051], ["C", "4a", 0.2338, 0.204, 0.2047], ["C", "4a", 0.2476, 0.3684, 0.8258], ["C", "4a", 0.3146, 0.1958, 0.4177], ["C", "4a", 0.4024, 0.1468, 0.7638], ["C", "4a", 0.4546, 0.2676, 0.1212], ["C", "4a", 0.4577, 0.0926, 0.1728], ["H", "4a", 0.0171, 0.3663, 0.2262], ["H", "4a", 0.0293, 0.253, 0.9112], ["H", "4a", 0.0911, 0.0599, 0.2825], ["H", "4a", 0.1049, 0.1908, 0.5438], ["H", "4a", 0.1109, 0.4938, 0.6441], ["H", "4a", 0.1405, 0.2675, 0.8668], ["H", "4a", 0.2005, 0.1024, 0.4052], ["H", "4a", 0.2113, 0.4708, 0.8172], ["H", "4a", 0.2301, 0.257, 0.7538], ["H", "4a", 0.2905, 0.4216, 0.7899], ["H", "4a", 0.2902, 0.2813, 0.49], ["H", "4a", 0.3062, 0.058, 0.4437], ["H", "4a", 0.3652, 0.2223, 0.4371], ["H", "4a", 0.3547, 0.1718, 0.7889], ["H", "4a", 0.3656, 0.2854, 0.1388], ["H", "4a", 0.4151, 0.2433, 0.6818], ["H", "4a", 0.4358, 0.1562, 0.868], ["H", "4a", 0.4529, 0.4569, 0.4396], ["O", "4a", 0.2643, 0.3143, -0.0206], ["O", "4a", 0.2952, 0.234, 0.2615], ["O", "4a", 0.3996, 0.3589, 0.1107], ["O", "4a", 0.4016, 0.027, 0.2043]], "relaxed_in": "r²SCAN+rVV10", "starting_structure": "a measured one from the Crystallography Open Database"}, "ground_state": {"method": "r²SCAN+rVV10", "program": "dft", "energy_above_hull_meV_per_atom": 226, "magnetic_order": "none"}, "notes_on_the_results": {"notes": ["By Löwdin's projections, O1's p orbital along the axis of Vzz holds 1.25 electrons, and the two across it 1.73 each on average; O2's p orbital along the axis of Vzz holds 1.25 electrons, and the two across it 1.73 each on average; O4's p orbital along the axis of Vzz holds 1.25 electrons, and the two across it 1.73 each on average. These counts move charge from anions to cations, so they compare only between sites with like neighbours, and to about 0.03 electron. In our tests such counts followed large changes of a gradient, but not always those of about 10%.", "The remaining notes are on the crystal's structure and ground state.", "Its volume ends 7% smaller than in the measured structure from which it began. The calculation leaves out thermal and zero-point expansion."]}, "run_times": {"this_property": ["r²SCAN+rVV10 single point with electric field gradients (78 atoms, 60 k-points): 63 s on 16 vCPUs (Intel Xeon).", "r²SCAN+rVV10 single point (78 atoms, 60 k-points): 48 s on 16 vCPUs (AMD EPYC).", "Together these used 30 vCPU-minutes."]}}